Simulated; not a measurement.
{"material": "amorphous Fe₅₁Co₃₄Zr₁₅", "nominal_atomic_percent": {"Co": 34.0, "Fe": 51.0, "Zr": 15.0}, "how_its_cells_were_made": "The learned potential PET-OMat-S 1.0 cooled 4 melts of about 100 atoms (starting temperature 1700 to 1800 K) at 13 to 14 K/ps, with its pressure corrected to DFT's, to 45% of their starting temperature, and then to 300 K in a few ps. VASP, in r²SCAN at one k-point, with collinear spin from a ferromagnetic start, then relaxed each glass's atoms and volume at 0 K. So fast a quench leaves more disorder than a real glass has, and the composition may really crystallise or unmix.", "cell": "Number 4 of 4. One cell's values scatter about the glass's.", "atoms_in_the_cell": {"Co": 34, "Fe": 51, "Zr": 15}, "structure": {"method": "A learned potential's quench, relaxed in r²SCAN by VASP.", "cubic_cell_side_angstrom": 10.96, "positions_angstrom": {"Co": [[9.03, 0.17, 1.24], [1.04, 7.63, 10.28], [9.99, 0.36, 9.73], [5.55, 4.8, 2.37], [3.22, 2.18, 4.44], [2.36, 3.3, 6.67], [6.42, 5.89, 7.37], [10.8, 8.03, 3.83], [1.19, 3.52, 10.87], [3.63, 8.61, 10.49], [0.95, 4.15, 8.61], [3.02, 0.86, 2.35], [4.34, 2.85, 2.38], [9.96, 1.81, 2.94], [8.59, 8.5, 4.8], [1.5, 9.95, 9.74], [7.48, 1.86, 4.86], [7.13, 5.82, 9.61], [9.12, 6.34, 3.55], [6.24, 9.33, 3.69], [10.11, 6.84, 5.89], [9.58, 2.57, 0.55], [9.23, 7.2, 9.77], [3.64, 10.74, 4.77], [5.15, 1.12, 0.99], [5.0, 6.25, 0.17], [10.64, 0.41, 7.48], [0.87, 3.09, 4.64], [6.23, 10.59, 8.0], [1.85, 9.61, 3.91], [2.32, 5.65, 10.01], [10.19, 2.63, 9.3], [4.53, 6.82, 2.56], [6.8, 7.11, 3.47]], "Fe": [[10.38, 5.13, 10.49], [5.42, 0.83, 3.54], [5.45, 3.25, 4.39], [0.43, 5.58, 3.85], [6.08, 8.09, 1.15], [4.23, 8.02, 4.53], [3.19, 2.37, 0.29], [4.83, 1.49, 9.52], [2.72, 7.97, 8.41], [3.82, 10.31, 8.73], [5.55, 10.14, 10.55], [3.49, 4.63, 0.96], [0.44, 6.39, 8.34], [3.59, 3.56, 9.02], [7.9, 6.15, 5.57], [6.42, 8.15, 5.95], [10.34, 9.45, 0.06], [4.34, 9.38, 6.59], [2.09, 7.37, 3.15], [3.22, 0.02, 0.0], [4.53, 5.74, 8.95], [8.31, 9.84, 8.76], [2.06, 10.1, 7.06], [6.39, 10.66, 5.59], [7.36, 4.66, 3.72], [2.58, 5.51, 7.52], [8.03, 3.71, 10.21], [10.92, 9.83, 5.39], [1.75, 3.06, 2.43], [1.53, 9.32, 1.38], [4.33, 6.9, 6.68], [1.62, 1.12, 5.94], [2.79, 7.11, 0.96], [10.91, 2.71, 6.98], [5.61, 3.7, 0.03], [1.09, 0.84, 3.64], [10.01, 1.12, 5.19], [4.52, 4.34, 6.69], [8.25, 10.87, 3.75], [10.09, 4.21, 2.14], [6.9, 3.86, 6.18], [8.43, 8.63, 2.37], [7.98, 8.91, 0.0], [1.31, 5.27, 1.56], [10.45, 10.09, 2.78], [8.32, 7.69, 7.5], [6.17, 3.63, 8.55], [8.63, 10.18, 6.39], [5.56, 5.78, 4.92], [6.82, 10.51, 1.7], [0.61, 4.98, 6.25]], "Zr": [[3.08, 4.96, 4.26], [7.44, 1.11, 10.33], [1.75, 7.57, 5.83], [10.75, 8.86, 8.1], [4.08, 9.52, 2.19], [10.56, 7.16, 1.43], [5.85, 8.12, 8.89], [7.72, 5.81, 1.19], [9.4, 3.8, 4.93], [9.06, 4.89, 7.9], [1.86, 1.48, 8.78], [8.15, 1.74, 7.42], [7.36, 2.47, 2.17], [4.6, 1.56, 6.72], [0.69, 0.95, 0.82]]}}, "density": {"method": "The volume that VASP's r²SCAN gave after the learned potential's quench.", "known_error": "Against 31 measured amorphous metals it was 3% high on average, and its root-mean-square error in a change was 9%.", "g_per_cm3": 7.85}}